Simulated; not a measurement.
{"formula": "SiO2", "space_group": "C2/c", "property": "Raman spectrum", "method": {"name": "harmonic modes at Γ, from force constants, Born charges and Raman tensors by perturbation theory in r²SCAN, with Placzek's formula for a powder's areas at 532 nm and 300 K, off resonance", "program": "The DFT code, with our own scripts for the modes, their symmetries and their areas", "known_error": "In our tests on 40 insulators, half of 110 measured Raman lines were met within 1.4%, and nine in ten within 7%; the line of largest area was the one that is measured strongest in 8 of 10 crystals (whose spectra we took from memory), and no efficiency was set against a measured one."}, "notes": ["Strongest means of largest area. Widths aren't calculated, and a narrow line may stand taller.", "Only a few kinds of bond are examined in naming a mode's motion, so it may also stretch others.", "The remaining notes are on the crystal's structure and ground state.", "The measured crystal that matches it was made under high pressure, and may be only metastable at normal pressure.", "A real form can lie above another if it is made at high pressure or temperature. DFT can also misrank two forms, as r²SCAN puts rutile above anatase, and hcp Co above bcc.", "The gap in r²SCAN is typically 20 to 30% too narrow, by our tests."], "caution": "The crystal's structure or ground state is in some doubt; see the notes after the results.", "structure": {"cell": {"a": 7.148, "b": 12.396, "c": 7.134, "beta": 119.56}, "sites": [["Si", "8f", 0.1822, 0.1415, 0.0725], ["Si", "8f", 0.216, 0.4081, 0.4588], ["O", "4c", 0.25, 0.25, 0], ["O", "4e", 0, 0.3659, 0.25], ["O", "8f", 0.0759, 0.1261, 0.5606], ["O", "8f", 0.209, 0.4617, 0.977], ["O", "8f", 0.2343, 0.3536, 0.6721]], "relaxed_in": "r²SCAN", "starting_structure": "a measured one from the Crystallography Open Database"}, "values": {"lines_allowed_by_symmetry": 33, "strongest_line_cm-1": 518, "strongest_line_percent_of_area": 45, "strongest_line_efficiency_1e-9_per_cm_per_sr": 30, "total_efficiency_1e-9_per_cm_per_sr": 66, "lines": [{"frequency_cm-1": 80, "symmetry": "Bg", "area_percent_of_strongest": 6, "kinetic_energy_and_motion": "O 78%, Si 22%"}, {"frequency_cm-1": 125, "symmetry": "Ag", "area_percent_of_strongest": 24, "kinetic_energy_and_motion": "O 91%"}, {"frequency_cm-1": 151, "symmetry": "Bg", "area_percent_of_strongest": 6, "kinetic_energy_and_motion": "O 68%, Si 32%"}, {"frequency_cm-1": 180, "symmetry": "Ag", "area_percent_of_strongest": 21, "kinetic_energy_and_motion": "O 87%"}, {"frequency_cm-1": 198, "symmetry": "Bg", "area_percent_of_strongest": "<1", "kinetic_energy_and_motion": "O 73%, Si 27%"}, {"frequency_cm-1": 204, "symmetry": "Ag", "area_percent_of_strongest": 8, "kinetic_energy_and_motion": "O 69%, Si 31%"}, {"frequency_cm-1": 244, "symmetry": "Bg", "area_percent_of_strongest": "<1", "kinetic_energy_and_motion": "O 66%, Si 34%"}, {"frequency_cm-1": 269, "symmetry": "Ag", "area_percent_of_strongest": 23, "kinetic_energy_and_motion": "Si 61%, O 39%"}, {"frequency_cm-1": 288, "symmetry": "Bg", "area_percent_of_strongest": "<1", "kinetic_energy_and_motion": "O 91%"}, {"frequency_cm-1": 313, "symmetry": "Bg", "area_percent_of_strongest": "<1", "kinetic_energy_and_motion": "O 65%, Si 35%"}, {"frequency_cm-1": 325, "symmetry": "Ag", "area_percent_of_strongest": 4, "kinetic_energy_and_motion": "O 91%"}, {"frequency_cm-1": 354, "symmetry": "Ag", "area_percent_of_strongest": 2, "kinetic_energy_and_motion": "Si 62%, O 38%"}, {"frequency_cm-1": 378, "symmetry": "Bg", "area_percent_of_strongest": "<1", "kinetic_energy_and_motion": "O 72%, Si 28%"}, {"frequency_cm-1": 424, "symmetry": "Ag", "area_percent_of_strongest": 7, "kinetic_energy_and_motion": "O 87%"}, {"frequency_cm-1": 439, "symmetry": "Bg", "area_percent_of_strongest": "<1", "kinetic_energy_and_motion": "O 71%, Si 29%"}, {"frequency_cm-1": 457, "symmetry": "Bg", "area_percent_of_strongest": "<1", "kinetic_energy_and_motion": "O 76%, Si 24%"}, {"frequency_cm-1": 465, "symmetry": "Ag", "area_percent_of_strongest": 3, "kinetic_energy_and_motion": "O 91%"}, {"frequency_cm-1": 518, "symmetry": "Ag", "area_percent_of_strongest": 100, "kinetic_energy_and_motion": "O 96%"}, {"frequency_cm-1": 536, "symmetry": "Bg", "area_percent_of_strongest": "<1", "kinetic_energy_and_motion": "O 66%, Si 34%"}, {"frequency_cm-1": 654, "symmetry": "Bg", "area_percent_of_strongest": "<1", "kinetic_energy_and_motion": "Si 67%, O 33%"}, {"frequency_cm-1": 662, "symmetry": "Ag", "area_percent_of_strongest": "<1", "kinetic_energy_and_motion": "Si 73%, O 27%"}, {"frequency_cm-1": 783, "symmetry": "Bg", "area_percent_of_strongest": "<1", "kinetic_energy_and_motion": "Si 92%"}, {"frequency_cm-1": 785, "symmetry": "Ag", "area_percent_of_strongest": 2, "kinetic_energy_and_motion": "Si 87%; stretches Si–O"}, {"frequency_cm-1": 814, "symmetry": "Ag", "area_percent_of_strongest": 3, "kinetic_energy_and_motion": "Si 87%"}, {"frequency_cm-1": 820, "symmetry": "Bg", "area_percent_of_strongest": "<1", "kinetic_energy_and_motion": "Si 82%, O 18%; stretches Si–O"}, {"frequency_cm-1": 836, "symmetry": "Ag", "area_percent_of_strongest": 1, "kinetic_energy_and_motion": "Si 80%, O 20%; stretches Si–O"}, {"frequency_cm-1": 1043, "symmetry": "Ag", "area_percent_of_strongest": 2, "kinetic_energy_and_motion": "O 77%, Si 23%; stretches Si–O"}, {"frequency_cm-1": 1047, "symmetry": "Bg", "area_percent_of_strongest": "<1", "kinetic_energy_and_motion": "O 77%, Si 23%; stretches Si–O"}, {"frequency_cm-1": 1070, "symmetry": "Bg", "area_percent_of_strongest": "<1", "kinetic_energy_and_motion": "O 75%, Si 25%; stretches Si–O"}, {"frequency_cm-1": 1076, "symmetry": "Ag", "area_percent_of_strongest": "<1", "kinetic_energy_and_motion": "O 77%, Si 23%; stretches Si–O"}, {"frequency_cm-1": 1149, "symmetry": "Bg", "area_percent_of_strongest": 2, "kinetic_energy_and_motion": "O 80%, Si 20%; stretches Si–O"}, {"frequency_cm-1": 1167, "symmetry": "Ag", "area_percent_of_strongest": 2, "kinetic_energy_and_motion": "O 84%, Si 16%; stretches Si–O"}, {"frequency_cm-1": 1179, "symmetry": "Bg", "area_percent_of_strongest": "<1", "kinetic_energy_and_motion": "O 82%, Si 18%; stretches Si–O"}], "optical_modes_by_where_symmetry_allows_them": {"Raman": "16Ag + 17Bg", "infrared": "18Au + 18Bu"}, "mean_electronic_permittivity": 2.54}, "measured": ["Measured on SiO2 (amorphous): electronic permittivity 2.25.", "Measured on SiO2 (amorphous): electronic permittivity 2.098 (extrapolated from visible refractive index, refractive index dispersion)."], "ground_state": {"method": "r²SCAN", "program": "dft", "energy_above_hull_meV_per_atom": 14, "magnetic_order": "none"}, "notes_on_the_results": {"notes": ["In the vibration at 518 cm⁻¹, with the largest move of an atom taken as 0.1 Å, the first-order changes of length include −0.01 to +0.04 Å for Si–O (1.60 to 1.62 Å long, and changing most at 1.62).", "For the three strongest lines, the sites with at least 15% of the kinetic energy are: O3 (38%), O4 (36%) and O5 (21%) in the Ag line at 518 cm⁻¹; O5 (39%), O3 (29%) and O4 (20%) in the Ag line at 125 cm⁻¹; Si1 (35%), Si2 (26%) and O4 (16%) in the Ag line at 269 cm⁻¹. An element's sites are numbered in the structure's order.", "A separate calculation of its harmonic spectrum, by frozen waves, found no imaginary mode at its own wavevectors.", "The remaining notes are on the crystal's structure and ground state.", "The crystal lies 14 meV per atom above another structure of this formula, a measured one (COD 9005017) in space group P3_221."]}, "run_times": {"this_property": ["r²SCAN DFPT Γ-point phonons, permittivity and Born charges with their ground state (24 atoms, 40 k-points, further k-points of its own for the field's response): 2.4 min on 4 vCPUs (Intel Xeon 6975P-C).", "r²SCAN DFPT Raman tensors and χ⁽²⁾ with their ground state (24 atoms, 3×3×3 k-mesh, further k-points of its own for the field's response): 30 s on 16 vCPUs (AMD EPYC).", "Together these used 18 vCPU-minutes."]}}